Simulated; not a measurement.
{"formula": "Ca3Ag2Au", "space_group": "Cmmm", "property": "relaxed structure and formation energy", "method": {"name": "r²SCAN", "program": "dft", "known_error": "On alloys and other crystals with few anions or none in our tests, it missed measured formation enthalpies by 0.05 eV per atom and volumes by 1.5% on average. Its competing phases and elements may have used any of our builds. Put on one zero, their energies agreed within 0.13 meV per atom in nine of ten, but about one magnetic run in fifty ended in another state."}, "notes": ["A learned potential took the relaxation's first steps, and DFT finished it. No distortion of lower symmetry was looked for, except any that an order of spins or orbitals brings, so the crystal may be unstable against one.", "The values with spin–orbit coupling rest on a further run, with no atom moved. All the others leave it out.", "The hull is built from a list of measured and predicted phases of these elements, in the same method. Most of those were relaxed by a learned potential and then loosely by DFT, which in a few left the potential's cell as it was.", "In our tests the cohesive energies of 22 transition metals missed by 0.4 eV per atom on average, and a compound carries its elements' errors in proportion.", "The states at the Fermi level are averaged over about 0.1 eV.", "A label such as Ca1 counts that element's sites, in the structure's order.", "The formation energy is relative to fcc Ca, fcc Ag and fcc Au.", "Our list of phases has no other structure of this formula, so none was compared."], "values": {"formation_energy_eV_per_atom": -0.462, "energy_above_hull_meV_per_atom": 31, "cohesive_energy_eV_per_atom": 3.03, "band_gap_eV": 0.0, "states_at_fermi_level_per_eV_per_atom": 0.76, "unenhanced_sommerfeld_coefficient_mJ_per_K2_per_mol_of_atoms": 1.8, "density_g_per_cm3": 6.02, "volume_Å3_per_atom": 24.5, "magnetic_order": "none", "formation_energy_with_spin_orbit_eV_per_atom": -0.467, "band_gap_with_spin_orbit_eV": 0.0, "states_at_fermi_level_with_spin_orbit_per_eV_per_atom": 0.67, "dimensions_of_bonding": 3, "is_polar": false, "nearest_neighbours_Å": {"Ca–Au": 3.1, "Ca–Ag": 3.16}, "neighbours": {"Ca1": "4 Au at 3.16 Å, 4 Ag at 3.27 Å and 6 Ca (4 at 3.60 and 2 at 3.64 Å)", "Ca2": "2 Au at 3.10 Å, 6 Ag (2 at 3.16 and 4 at 3.17 Å) and 4 Ca (2 at 3.60 and 2 at 3.64 Å)", "Ag": "8 Ca (2 at 3.16, 4 at 3.17 and 2 at 3.27 Å) and 4 Ag (2 at 3.52 and 2 at 3.64 Å)", "Au": "8 Ca (4 at 3.10 and 4 at 3.16 Å) [cube]"}, "shortest_distances_of_other_pairs_Å": {"Au–Au": 3.64, "Ag–Au": 3.75}, "lowest_mixture_of_other_formulas": [{"formula": "Ca2AgAu", "space_group": "Pmc2_1", "share_of_atoms": 0.667, "formation_energy_eV_per_atom": -0.586, "structure_is_from": "OQMD"}, {"formula": "CaAg", "space_group": "Pnma", "share_of_atoms": 0.333, "formation_energy_eV_per_atom": -0.308, "structure_is_by_analogy": true}], "energy_above_that_mixture_meV_per_atom": 31}, "structure": {"cell": {"a": 5.171, "b": 15.603, "c": 3.644}, "sites": [["Ca", "2a", 0, 0, 0], ["Ca", "4i", 0, 0.3391, 0], ["Ag", "4j", 0, 0.1737, 0.5], ["Au", "2c", 0.5, 0, 0.5]], "relaxed_in": "r²SCAN", "before_relaxation": {"source": "a calculated one from the Alexandria database", "space_group": "Cmmm", "cell": {"a": 5.186, "b": 15.539, "c": 3.729}, "sites": [["Ca", "2a", 0, 0, 0], ["Ca", "4i", 0, 0.3384, 0], ["Ag", "4j", 0, 0.1724, 0.5], ["Au", "2c", 0.5, 0, 0.5]]}}, "notes_on_the_results": {"notes": ["The CaAg in the mixture lies 2 meV per atom below a measured form, which is in space group Cmcm (COD 1509163).", "The relaxed crystal is itself among the listed phases, one from Alexandria.", "No lower state came from starting with parallel or opposed spins."]}, "run_times": {"relaxation_and_ground_state": ["The learned potential PET-MAD, first guess at the structure, which DFT may not use (6 atoms): 12 s on 4 vCPUs (AMD EPYC).", "r²SCAN single point, 13 runs: from 8 s (6 atoms, 80 k-points, spin-polarised) to 29 s (12 atoms, 120 k-points, spin-polarised, light settings) on 4 vCPUs (AMD EPYC), summing to 3.3 min.", "r²SCAN single point (12 atoms, 144 k-points, spin-polarised, light settings): 11 s on 16 vCPUs (AMD EPYC).", "r²SCAN relaxation (6 atoms, 280 k-points, 5 steps): 18 s on 4 vCPUs (AMD EPYC).", "r²SCAN single point with band energies (6 atoms, 320 k-points, bands at 254 k-points): 9 s on 16 vCPUs (AMD EPYC).", "r²SCAN single point with density of states (6 atoms, 140 k-points, 1,120-point k-mesh for the density of states): 34 s on 4 vCPUs (AMD EPYC).", "r²SCAN+SOC single point with density of states (6 atoms, 140 k-points, 1,120-point k-mesh for the density of states): 29 s on 16 vCPUs (AMD EPYC).", "Together these used 30 vCPU-minutes."]}}